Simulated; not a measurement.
{"film": "amorphous In–Ga oxide (In:Ga = 1:1)", "defect": "one added H", "method": "Plane-wave PAW DFT in VASP 6.6.1, with the potentials In_d, Ga_d_GW, Zn, O and H, at 450 eV, in a periodic amorphous cell of about 72 metal atoms, made self-consistent at the one k-point (¼, ¼, ¼). Each run begins with a rough one in PBEsol, which in a charged cell gives a BRMIX warning, as it starts from neutral atoms. Every run is a single point at a structure that r²SCAN relaxed in our DFT code, in a cell that a learned potential had quenched. A defect's structure is a minimum from a search about one site. It needn't be the lowest there, nor its charge the stable one. The cell has one defect for about 100 O, and a uniform background cancels any charge. Its O are matched to the perfect film's by the least movement, which also names any vacant site, and a distance from the defect is from the nearest of that site and its H. r²SCAN and LAK are meta-GGAs, and HSE06 is a screened hybrid. A quadrupole coupling, as NMR sees it, is C_Q = eQV_zz/h, where V_zz is the largest principal value in size of the electric field gradient at the nucleus, with the atoms at rest and no spin. η is that tensor's asymmetry, from 0 to 1, and near 1 the sign of C_Q means little. Q is 2.85783 for ²H, −25.58 for ¹⁷O, 772 for ¹¹⁵In, 107 for ⁷¹Ga and 122 for ⁶⁷Zn, in mb (Pyykkö, Mol. Phys. 116, 1328, 2018), the last good to 8%. The cores are frozen, so their polarisation is left out. The atoms described are any H, any hydroxyl's O, the nearest metal to any H on metal and, where electrons are trapped, the nearby metal or pair of metals whose spheres gain most s electrons in r²SCAN. Beside an H, those must also match the metals that hold the electrons in our DFT code. If that leaves no O or no metal, the most changed one is added, which is that within 4 Å whose 1s level the defect moves most, up or down. In, Ga and Zn count as bonded to O within 2.65, 2.35 and 2.5 Å, and to H within 2.45, 2.2 and 2.25, and H to O within 1.3.", "film's_making": "The film is modelled by 8 cubic, periodic and stoichiometric cells of 180 atoms, with no surface and no hydrogen of their own. A learned potential cooled each from a melt, at 10 K/ps from 1,900 to 700 K, at no pressure. r²SCAN relaxed the cells to zero pressure, though a cube keeps a shear stress of about 1 GPa, and aged them: it put a vacancy (neutral, and +2) or a proton at each O, or a hydride beside each metal atom, relaxed, undid that and relaxed again, and kept any form that was over 0.04 eV lower with no O–O or metal–metal bond. A wider search can still find lower ones. A sputtered or ALD film isn't made so, and its structure may differ.", "known_errors": "Against PySCF's r²SCAN with all electrons in 11 small molecules, the gradients at In, Ga and Zn were on average 10 to 12% too small with the usual potentials, and 2 to 4% with semicore ones, which free the next s and p shells. With either they were about 4% too small at O, and 3% too large at H. In four cells of amorphous InGaZnO₄, semicore potentials raised In's by 10%, Ga's by 9% and Zn's by 4%. No value here is corrected for that. In five defects' cells with the usual potentials, a cutoff of 600 eV or four k-points moved an element's in r²SCAN by under 1% on average. No larger cell was tried, and no second code has repeated a film.", "lab_check": "Against seven measured couplings of Zn, Ga and O in crystalline oxides and hydroxides, r²SCAN's median miss was 20%, which misses our bar of 15%, LAK's 20% and HSE06's 18%. r²SCAN's were 20 to 26% too small at three Ga, 43% at the one Zn, and up to 17% too large at three O. With semicore potentials, which we tried afterwards, its median miss was 18%. We found none at In or H, or in a film.", "series": "Quadrupole couplings: added H atoms in amorphous In–Ga oxide (In:Ga = 1:1)", "cell": {"name": "cell 1, site 163", "atoms_with_no_defect": "In36 Ga36 O108", "side_Å": 13.14, "film's_density_g/cm³": 6.02}, "charge": "−1", "hydrogen_is": "H on metal", "atoms_within_4_Å_of_the_defect_or_described_below,_by_their_numbers_in_this_cell,_xyz_in_Å": "H 180: 0.00 0.00 0.00; Ga 46: -0.78 -0.85 1.34; In 12: 1.21 1.06 -1.15; O 80: 1.05 -0.75 -2.11; O 150: 0.16 0.30 2.50; O 100: 0.50 -2.24 1.28; O 96: -2.36 -1.14 0.41; In 10: 1.38 -2.20 -0.66; O 109: -1.99 1.81 -0.31; O 137: 2.78 -0.61 0.37; O 94: 0.73 2.78 -0.03; In 11: 1.96 -0.68 2.33; O 99: -0.13 1.85 -2.66; O 126: -1.91 -0.64 -2.59; In 14: -2.20 -2.25 -1.29; Ga 48: -0.97 3.32 0.08; In 27: -2.15 1.47 -2.41; O 148: -0.57 -3.58 -0.76; O 153: -1.87 -1.45 2.92; Ga 53: -3.33 1.69 0.91; O 72: 3.03 2.09 -1.23; O 163: -2.57 1.58 2.56", "about_this_form": ["This form came from a search for H on metal, which usually isn't the lowest at this charge: in r²SCAN a hydroxyl beside a metal–metal bond is often lower.", "The film doesn't go back once this defect is undone, so its changes include a lasting rearrangement."], "nuclei": [{"nucleus": "²H of atom 180", "is": "an H on metal", "neighbours_(and_how_many_O_each_metal_has)": "Ga at 1.76 Å (4 O), In at 1.98 Å (4 O); nearest O at 2.47 and 2.53 Å", "C_Q_MHz": {"r²SCAN": 0.066, "LAK": 0.069, "HSE06": 0.069}, "η": {"r²SCAN": 0.05, "LAK": 0.05, "HSE06": 0.04}}, {"nucleus": "¹⁷O of atom 100", "is": "the most changed O within 4 Å", "neighbours_(and_how_many_O_each_metal_has)": "Ga at 1.89 Å (4 O), In at 2.14 Å (6 O), Ga at 2.18 Å (5 O), In at 2.37 Å (6 O)", "from_the_defect_Å": 2.63, "in_the_perfect_film": "Ga at 1.89 Å (5 O), In at 2.02 Å (6 O), In at 2.19 Å (5 O)", "moved_from_there_Å": 1.38, "in_the_perfect_film_in_r²SCAN": {"C_Q_MHz": 5.06, "η": 0.63}, "C_Q_MHz": {"r²SCAN": 1.76, "LAK": 1.69, "HSE06": 1.82}, "η": {"r²SCAN": 0.67, "LAK": 0.63, "HSE06": 0.73}}, {"nucleus": "⁷¹Ga of atom 46", "is": "the nearest metal to an H on metal", "neighbours": "O at 1.85, 1.89, 1.89 and 2.02 Å; H at 1.76 Å; nearest metal In at 2.91 Å", "from_the_defect_Å": 1.76, "in_the_perfect_film": "O at 1.88, 1.89, 1.90, 2.02 and 2.07 Å; nearest metal In at 2.88 Å", "moved_from_there_Å": 0.68, "in_the_perfect_film_in_r²SCAN": {"C_Q_MHz": 16.0, "η": 0.41}, "C_Q_MHz": {"r²SCAN": -18.9, "LAK": -18.9, "HSE06": -19.8}, "η": {"r²SCAN": 0.32, "LAK": 0.33, "HSE06": 0.29}}], "other_atoms_within_4_Å": {"columns": "the atom (and its neighbours), its distance from the defect in Å, C_Q in MHz in the perfect film in r²SCAN, the same here in r²SCAN, LAK and HSE06, and η here in r²SCAN", "rows": ["In 12 (4 O and 1 H, was 5 O) 1.98 308 -279 -276 -294 0.73", "O 80 (In2Ga) 2.47 5.68 4.77 4.42 4.98 0.22", "O 150 (In2Ga) 2.53 3.80 4.93 4.63 5.13 0.69", "O 96 (In2Ga) 2.65 5.28 -2.97 -2.82 -3.08 0.88", "In 10 (6 O) 2.68 -282 -173 -172 -182 0.49", "O 109 (InGa2) 2.70 4.38 5.30 4.99 5.45 0.15", "O 137 (In2Ga) 2.87 -4.16 -3.36 -3.24 -3.47 0.93", "O 94 (InGa2) 2.87 4.29 5.03 4.60 5.27 0.57", "In 11 (6 O, was 5 O) 3.12 357 -231 -228 -243 0.65", "O 99 (In2Ga) 3.24 4.89 5.28 4.83 5.56 0.31", "O 126 (In2Ga) 3.28 6.08 5.75 5.46 5.96 0.59", "In 14 (5 O, was 6 O) 3.40 201 202 202 212 0.21", "Ga 48 (4 O) 3.46 14.6 16.0 16.0 16.6 0.59", "In 27 (5 O) 3.55 -213 -215 -212 -228 0.58", "O 148 (In2Ga2) 3.70 -2.71 2.45 2.27 2.53 0.49", "O 153 (In3Ga, was In2Ga) 3.76 4.98 2.95 -2.77 3.12 0.99", "Ga 53 (4 O) 3.85 -13.8 13.6 13.8 14.2 0.30", "O 72 (In2Ga, was In2Ga2) 3.89 2.65 3.62 3.44 -3.83 0.98", "O 163 (InGa2, was Ga3) 3.95 4.65 4.59 4.33 4.77 0.96"]}, "run_times": ["r²SCAN ground state, with core levels and field gradients, in VASP, 2 runs (180 to 181 atoms): 695 to 832 s each on 16 vCPUs (AMD EPYC, Intel Xeon).", "LAK ground state, with core levels and field gradients, in VASP (181 atoms): 974 s on 16 vCPUs (AMD EPYC).", "HSE06 ground state, with core levels and field gradients, in VASP (181 atoms): 2,950 s on 16 vCPUs (Intel Xeon)."]}